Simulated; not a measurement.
{"formula": "CaMgGe", "space_group": "P-62m", "property": "spin–orbit splittings at the band edges", "method": {"name": "r²SCAN with spin–orbit coupling", "program": "dft", "known_error": "In our tests on 11 semiconductors with no atom heavier than tellurium, r²SCAN's split-off energies were typically 5% under the measured ones (in Carrier and Wei, arXiv:cond-mat/0403409), while its gaps are usually too narrow, and its spin splittings have had only one test against measurement (Sakano et al., arXiv:1205.3005)."}, "notes": ["The bands, and so the gap, were made self-consistent with spin–orbit coupling, with no atom moved."], "caution": "The crystal's structure or ground state is in some doubt; see the notes after the results.", "values": {"r²SCAN_gap_without_the_coupling_eV": 0.09, "r²SCAN_gap_with_the_coupling_eV": 0.06, "valence_top_at": "Γ", "conduction_bottom_at": "Γ", "valence_spin_splitting_meV": 0, "valence_spin_splitting_coefficient_α_eV_Å": "under 0.05", "conduction_spin_splitting_meV": 0, "conduction_spin_splitting_coefficient_α_eV_Å": "under 0.05"}, "structure": {"cell": {"a": 7.312, "c": 4.473}, "sites": [["Ca", "3f", 0.4225, 0, 0], ["Mg", "3g", 0.7481, 0, 0.5], ["Ge", "1a", 0, 0, 0], ["Ge", "2d", "1/3", "2/3", 0.5]], "relaxed_in": "r²SCAN", "starting_structure": "a calculated one from the Open Quantum Materials Database"}, "ground_state": {"method": "r²SCAN", "program": "dft", "energy_above_hull_meV_per_atom": 13, "magnetic_order": "none"}, "notes_on_the_results": {"notes": ["Without the coupling, the valence edge at Γ has three levels within 183 meV. With it, the second pair of levels there lies 151 meV lower than the first, and the third 284 meV lower. The closest fit to one threefold level has a split-off energy of 166 meV. That doesn't count as a value, since the coupling may have carried them past the other edge.", "Without the coupling, the conduction edge isn't a threefold level that lies clear of the other bands, so it gets no split-off energy.", "Spins at the valence edge: the band's two branches lie within 1 meV of each other. Near Γ they have no splitting that is linear in k, or one with a coefficient under 0.05 eV Å.", "Spins at the conduction edge: the band's two branches lie within 1 meV of each other. Near Γ they have no splitting that is linear in k, or one with a coefficient under 0.05 eV Å.", "The remaining notes are on the crystal's structure and ground state.", "The crystal lies 13 meV per atom above another structure of this formula, one from the Materials Project in space group Pnma.", "In r²SCAN, a gap as narrow as this crystal's is often half the real one, or less."]}, "run_times": {"this_property": ["r²SCAN+SOC single point with band energies (9 atoms, 200 k-points, with a search for the band edges over many further k-points): 20 s on 16 vCPUs (AMD EPYC)."]}}